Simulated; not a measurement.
{"formula": "Mg3Cu2", "space_group": "R-3", "property": "optical response and colour of a metal", "method": {"name": "r²SCAN", "program": "dft", "known_error": "In our tests on 21 metals, its reflectance near 633 nm missed the measured one by 4 percentage points in the median, but by 19 to 28 in copper, TiN and AuAl₂, and in an earlier test by 38 in VN."}, "notes": ["The spectrum is that of independent particles, without local fields or spin–orbit coupling. The free electrons' damping isn't calculated, but taken as 0.1 eV. The transitions between bands are smeared by 0.1 eV, and their lifetimes, which would smooth peaks and dips, are left out.", "A reflectance is a flat surface's at normal incidence, and the colour is that of its mirror reflection in daylight. They and ε are means over polarisations. The film is free-standing and has that mean ε, and the sunlight is AM1.5G. The sphere is far smaller than the wavelength, and a value for a range is a mean over photon energy.", "r²SCAN puts the filled d bands of Cu too high, so any transitions from them begin too low, in a true metal by some tenths of an eV.", "The lowest plasmon is taken as the first energy at which ε₁ rises through zero with an ε₂ under 2, or under 5 if that zero is sharp. The strongest peak of energy loss can lie far higher. Over 8 eV ε₁ often grazes zero, so the plasmon can be many eV wide, and another zero could have counted. Its energy hasn't been tested against measurement."], "values": {"unscreened_plasma_energy_of_free_electrons_eV": 5.86, "least_unscreened_plasma_energy_over_polarisations_eV": 5.47, "polarisation_of_plasmon_and_onset": "along c", "lowest_plasmon_eV": 11.12, "interband_onset_eV": null, "reflectance_percent": {"450 nm": 84, "550 nm": 88, "633 nm": 89, "650 nm": 89}, "permittivity_at_633_nm": {"ε1": -27, "ε2": 9.7}, "interband_ε2": {"0.5 eV": 190, "0.75 eV": 89, "1 eV": 58, "1.25 eV": 36, "1.5 eV": 21, "2 eV": 8.6, "3 eV": 3.8, "5 eV": 2.0}, "plasmonic_quality_−ε1/ε2_at_633_nm": 2.8, "colour_CIELAB": {"L*": 95, "a*": -1, "b*": 3, "C*": 3}, "sunlight_absorbed_by_an_opaque_piece_percent": 13, "daylight_through_a_10_nm_film_percent": 29, "width_of_hyperbolic_range_eV": 0.0, "absorption_of_a_small_sphere_in_water_um2_per_um3": {"400 to 700 nm": 10, "700 to 1350 nm": 1.3}, "mean_interband_ε2_from_800_to_2500_nm": 67}, "structure": {"cell": {"a": 7.824, "c": 14.786}, "sites": [["Mg", "3a", 0, 0, 0], ["Mg", "6c", 0, 0, 0.2112], ["Mg", "18f", -0.0011, 0.242, 0.5949], ["Cu", "18f", 0.0283, 0.6131, 0.5639]], "relaxed_in": "r²SCAN", "starting_structure": "a guess, made by putting other elements into a known structure and scaling its cell"}, "ground_state": {"method": "r²SCAN", "program": "dft", "energy_above_hull_meV_per_atom": 93, "magnetic_order": "none"}, "notes_on_the_results": {"notes": ["The free electrons' plasma energy is 5.86 eV (5.5 across c and 6.6 along c). The plasmon is given for light polarised along c, where the crystal conducts best. With the transitions between bands, the lowest plasmon lies at 11.12 eV, where that polarisation's ε₁ rises through zero and ε₂, with the free electrons' part, is 0.60.", "For light polarised along c, the ε₂ of the transitions between bands is already over 1 at 0.3 eV, the lowest energy that is looked at, so no onset is given. A clear window, in which it stays under 1 just above the plasmon, is looked for only where the plasmon lies under 5 eV.", "At 633 nm, depending on the polarisation, it reflects 87% across c and 92% along c, a contrast of 4 points by the unrounded values.", "The absorption of a small sphere of it in water has no strong, clear peak between 0.5 and 5 eV, but rises to 258 μm² per μm³ by 5 eV. The sphere's plasmon needs ε₁ near −3.5 and a small ε₂.", "The remaining notes are on the crystal's structure and ground state.", "Another structure of this formula, one from Alexandria in space group P4/mbm, lies 39 meV per atom below the crystal."]}, "run_times": {"this_property": ["r²SCAN single point with independent-particle optics (15 atoms, 324 k-points, 182 bands, k·p interpolation between the k-points): 68 s on 16 vCPUs (Intel Xeon)."]}}